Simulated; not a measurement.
{"formula": "CrOCl", "space_group": "Pmmn", "property": "relaxed structure and ground state", "method": {"name": "LAK", "program": "VASP 6.6.1", "in_general": "The crystal is relaxed with density functional theory in VASP, a plane-wave PAW code, using LAK, a meta-GGA functional, with spin. DFT starts from a learned potential's guess (PET-MAD or PET-OMat) where that lies near the starting structure, and from the starting structure too where the guess goes far. A few collinear magnetic orders are tried wherever a moment survives, and the relaxation keeps the starting symmetry unless such an order lowers it. All this is at 0 K, for perfectly ordered crystals, without zero-point energy, spin–orbit coupling, a Hubbard U or long-range dispersion forces. VASP gives the energies, forces and stresses, and our own optimiser moves the atoms and the cell, with the stress corrected for the finite cutoff."}, "caution": "Some of these results are doubtful; see the notes after them.", "values": {"volume_Å3_per_atom": 16.25, "density_g_per_cm3": 3.52, "formation_energy_eV_per_atom": -2.133, "band_gap_eV": 1.89, "least_direct_gap_eV": 2.06, "magnetic_order": "ferromagnetic", "net_spin_moment_μB_per_formula_unit": 3.0, "largest_atomic_spin_moment_μB": 2.48}, "structure": {"origin_choice": 2, "cell": {"a": 3.23, "b": 3.892, "c": 7.755}, "sites": [["Cr", "2a", 0.25, 0.25, 0.1103], ["O", "2b", 0.25, 0.75, 0.0527], ["Cl", "2b", 0.25, 0.75, 0.6703]], "relaxed_in": "LAK", "starting_structure": "a calculated one from the Materials Project", "before_relaxation": {"space_group": "Pmmn", "origin_choice": 2, "cell": {"a": 3.19, "b": 3.867, "c": 7.952}, "sites": [["Cr", "2a", 0.25, 0.25, 0.106], ["O", "2b", 0.25, 0.75, 0.0522], ["Cl", "2b", 0.25, 0.75, 0.6814]]}}, "notes_on_the_results": {"notes": ["Relaxed CrOCl: space group Pmmn, 6 atoms in the primitive cell, 16.25 Å³ per atom, 3.52 g/cm³", "Neighbours: Cr has 4 O (2 at 2.00 and 2 at 2.05 Å) and 2 Cl at 2.35 Å [CrO₄Cl₂ octahedron, angles 82 to 104°]. O has 4 Cr (2 at 2.00 and 2 at 2.05 Å). Cl has 2 Cr at 2.35 Å (87° apart). The shortest Cr–Cr distance is 3.05 Å.", "The strongest bonds, judged by their lengths, form layers, and the shortest contact between those is Cl–Cl at 3.66 Å.", "Formation energy: −2.133 eV per atom, from antiferromagnetic bcc Cr (space group Im-3m), O₂ molecules and Cl₂ molecules.", "Magnetism: undecided, since the lowest states are too close to rank with confidence. One has opposed spins and no net moment, and the results here are for another, which is ferromagnetic, with a net moment of 3.00 μB per formula unit (μ₀M = 0.717 T). The pairs that O bridges at over 140° are Cr–O–Cr at 3.89 Å (154°). The moments within atomic spheres, whose radii are about 0.4 of each atom's shortest bond and so grow with it, are Cr 2.48 μB.", "This is the lowest state found from nine collinear starts. On the structure relaxed from parallel spins, rougher runs with fewer k-points give the states these energies in meV per Cr, by the share of Cr–Cr pairs that are opposed: none at 3.05 Å, none at 3.89 Å and all at 6.55 Å, −1.3; parallel, 0; half at 3.05 Å, none at 3.89 Å and half at 6.55 Å, +11.1; all at 3.05 Å, none at 3.89 Å and none at 6.55 Å, +12.0; half at 3.05 Å, all at 3.89 Å and half at 6.55 Å, +22. With each relaxed and with the full k-points, the best other state lies 0.1 meV per Cr higher. The gap depends on the order: in LAK and on the same k-points, the other state, with opposed spins and no net moment, has a gap that is 0.12 eV wider. The list leaves out further states, from +13.5 up.", "Band gap (LAK): 1.89 eV, indirect, from the zone-boundary point k = (0, 0, 0.5) to a point near k = (0.3, 0, 0.5). Both edges belong to the majority spin. The least direct gap within one spin is 2.06 eV, at the zone-boundary point k = (0, 0, 0.5). Here k is in the reciprocal axes of the conventional cell."]}, "run_times": {"this_calculation": ["VASP, LAK single point, 12 runs (light settings): from 59 s (6 atoms, 48 k-points, spin-polarised) to 12 min (24 atoms, 16 k-points, spin-polarised) on 4 vCPUs (AMD EPYC), summing to 38 min.", "VASP, LAK single point (12 atoms, 96 k-points, spin-polarised): 14 min on 16 vCPUs (AMD EPYC).", "The learned potential PET-OMat, finite-difference Hessian to precondition DFT's relaxation, 5 runs: from 7 s to 9 s (both of those: 6 atoms) on 4 vCPUs (AMD EPYC), summing to 40 s.", "VASP, LAK relaxation, 2 runs (6 atoms, 48 k-points, spin-polarised): 2.9 min (3 steps) and 8.4 min (8 steps) on 4 vCPUs (AMD EPYC).", "VASP, LAK relaxation, 4 runs (spin-polarised, 3 steps): from 3.3 min (6 atoms, 192 k-points) to 55 min (12 atoms, 96 k-points) on 16 vCPUs, summing to 75 min.", "VASP, LAK single point with band energies (6 atoms, 192 k-points, bands at 132 k-points, spin-polarised): 6.3 min on 16 vCPUs (AMD EPYC).", "Together these used 29 vCPU-hours."]}}